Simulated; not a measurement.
{"formula": "Na2YIO6", "space_group": "P2_1/c", "property": "relaxed structure and formation energy", "method": {"name": "r²SCAN", "program": "dft", "known_error": "On oxides and halides in our tests, it missed measured formation enthalpies by 0.07 eV per atom and volumes by 1% on average. Its competing phases and elements may have used any of our builds. Put on one zero, their energies agreed within 0.13 meV per atom in nine of ten, but about one magnetic run in fifty ended in another state."}, "notes": ["A learned potential took the relaxation's first steps, and DFT finished it. No distortion of lower symmetry was looked for, except any that an order of spins or orbitals brings, so the crystal may be unstable against one.", "The values with spin–orbit coupling rest on a further run, with no atom moved. All the others leave it out.", "The hull is built from a list of measured and predicted phases of these elements, in the same method. Most of those were relaxed by a learned potential and then loosely by DFT, which in a few left the potential's cell as it was.", "In our tests the cohesive energies of 22 transition metals missed by 0.4 eV per atom on average, and a compound carries its elements' errors in proportion.", "A label such as O1 counts that element's sites, in the structure's order.", "The formation energy is relative to bcc Na, hcp Y (ferromagnetic in r²SCAN, unlike the real metal; the moments lower that metal by about 40 meV per Y atom), solid I₂ and O₂ molecules.", "Our list of phases has no other structure of this formula, so none was compared.", "The gap in r²SCAN is typically 20 to 30% too narrow, by our tests."], "values": {"formation_energy_eV_per_atom": -1.841, "energy_above_hull_meV_per_atom": 0, "cohesive_energy_eV_per_atom": 4.3, "band_gap_eV": 3.48, "gap_is_direct": false, "least_direct_gap_eV": 3.49, "density_g_per_cm3": 4.72, "volume_Å3_per_atom": 12.58, "magnetic_order": "none", "formation_energy_with_spin_orbit_eV_per_atom": -1.832, "band_gap_with_spin_orbit_eV": 3.49, "least_direct_gap_with_spin_orbit_eV": 3.5, "dimensions_of_bonding": 3, "is_polar": false, "nearest_neighbours_Å": {"I–O": 1.87, "Y–O": 2.22, "Na–O": 2.37}, "neighbours": {"Na": "8 O at 2.37 to 2.82 Å [2 more O at 3.26 to 3.27 Å]", "Y": "6 O (2 at 2.22, 2 at 2.24 and 2 at 2.25 Å) [YO₆ octahedron]", "I": "6 O (2 at 1.87 and 4 at 1.88 Å) [IO₆ octahedron]", "O1": "1 I at 1.88 Å, 1 Y at 2.24 Å and 2 Na at 2.37 and 2.53 Å", "O2": "1 I at 1.87 Å, 1 Y at 2.22 Å and 3 Na (1 at 2.40, 1 at 2.71 and 1 at 2.81 Å)", "O3": "1 I at 1.88 Å, 1 Y at 2.25 Å and 3 Na (1 at 2.40, 1 at 2.70 and 1 at 2.82 Å)"}, "shortest_distances_of_other_pairs_Å": {"Na–Y": 3.29, "Na–Na": 3.91}, "lowest_mixture_of_other_formulas": [{"formula": "Na5IO6", "space_group": "C2/m", "share_of_atoms": 0.4, "formation_energy_eV_per_atom": -1.462, "structure_is_from": "the Materials Project"}, {"formula": "Y3IO8", "space_group": "P2_1/c", "share_of_atoms": 0.4, "formation_energy_eV_per_atom": -2.652, "structure_is_by_analogy": true}, {"formula": "NaIO3", "space_group": "Pnma", "share_of_atoms": 0.167, "formation_energy_eV_per_atom": -0.956, "structure_is_from": "the Materials Project"}, {"formula": "O2", "space_group": "C2/m", "share_of_atoms": 0.033, "formation_energy_eV_per_atom": -0.028, "structure_is_from": "the Materials Project"}], "energy_above_that_mixture_meV_per_atom": -36}, "structure": {"cell": {"a": 5.57, "b": 5.678, "c": 9.698, "beta": 124.89}, "sites": [["Na", "4e", 0.258, 0.038, 0.7492], ["Y", "2a", 0, 0, 0], ["I", "2d", 0.5, 0, 0.5], ["O", "4e", 0.1841, 0.0289, 0.2737], ["O", "4e", 0.2718, 0.6852, 0.0436], ["O", "4e", 0.3714, 0.2286, 0.05]], "relaxed_in": "r²SCAN", "before_relaxation": {"source": "a calculated one from the Alexandria database", "space_group": "P2_1/c", "cell": {"a": 5.647, "b": 5.745, "c": 9.826, "beta": 124.97}, "sites": [["Na", "4e", 0.2565, 0.0345, 0.7488], ["Y", "2a", 0, 0, 0], ["I", "2d", 0.5, 0, 0.5], ["O", "4e", 0.1851, 0.0282, 0.2731], ["O", "4e", 0.2718, 0.687, 0.0425], ["O", "4e", 0.3686, 0.2293, 0.0493]]}}, "notes_on_the_results": {"notes": ["Through its 8 O, Na shares faces with 1 Y and 1 I, edges with 4 Na, 2 Y and 2 I, and corners with 6 Na, 1 Y and 1 I. Through its 6 O, Y shares faces with 2 Na, edges with 4 Na, and corners with 2 Na and 6 I. Through its 6 O, I shares faces with 2 Na, edges with 4 Na, and corners with 2 Na and 6 Y.", "The relaxed crystal is itself among the listed phases, one from Alexandria.", "No moments survive from a start with parallel spins.", "The band gap is indirect, from the zone-boundary point k = (0.5, 0, 0) to Γ. The least direct gap lies at Γ. Here k is in the reciprocal axes of the conventional cell."]}, "run_times": {"relaxation_and_ground_state": ["The learned potential PET-MAD, first guess at the structure, which DFT may not use (20 atoms): 13 s on 4 vCPUs (AMD EPYC).", "r²SCAN single point, 2 runs (20 atoms): 11 s (36 k-points, spin-polarised) and 21 s (24 k-points) on 4 vCPUs.", "r²SCAN single point (20 atoms, 150 k-points): 16 s on 16 vCPUs (Intel Xeon).", "r²SCAN relaxation (20 atoms, 36 k-points, 7 steps): 9 s on 16 vCPUs (Intel Xeon).", "r²SCAN single point with band energies, 2 runs (20 atoms, 36 k-points): 5 s (bands at 38 k-points) and 7 s (bands at 95 k-points) on 16 vCPUs (AMD EPYC).", "r²SCAN+SOC single point with band energies (20 atoms, 24 k-points, bands at 12 k-points): 18 s on 16 vCPUs (Intel Xeon).", "Together these used 18 vCPU-minutes."]}}